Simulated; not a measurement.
{"formula": "V3Br8", "space_group": "R-3m", "property": "plasma frequency and Fermi velocity", "method": {"name": "r²SCAN+U+rVV10 (U = 1 eV on V)", "program": "The DFT code and BoltzTraP2 26.3.1", "known_error": "In our tests on 28 metals, its plasma frequencies missed the measured ones by 13% in the median and were mostly too high, most of all in the magnets Fe and FeSn, at 1.7 and 2.6 times the measured."}, "notes": ["BoltzTraP2 interpolated the bands from 728 irreducible k-points. The sums over the Fermi surface are at 300 K, without spin–orbit coupling. The plasma frequency is Drude's, unscreened. All electrons are taken to have one mean free path λ, which isn't calculated. Correlations that make electrons heavier are left out.", "These figures depend on the U, and this method can leave a real Mott insulator metallic.", "These are the figures of the magnetic order that is given, and can change much with that order.", "The remaining notes are on the crystal's structure and ground state.", "r²SCAN+U+rVV10 can choose the wrong magnetic order, or give one to a crystal that really has none."], "caution": "Some of these results are doubtful; see the notes after them.", "structure": {"cell": {"a": 7.458, "c": 36.568}, "sites": [["V", "18h", 0.1666, 0.8334, 0.4164], ["Br", "6c", 0, 0, 0.2086], ["Br", "6c", 0, 0, 0.3751], ["Br", "18h", 0.1611, 0.8389, 0.5449], ["Br", "18h", 0.1616, 0.8384, 0.7111]], "relaxed_in": "r²SCAN+U+rVV10 (U = 1 eV on V)", "starting_structure": "a guess, made by putting other elements into another crystal's structure, and relaxing or resizing it with learned potentials"}, "values": {"plasma_frequency_eV": 0.68, "rms_fermi_velocity_1e5_m_per_s": 0.86, "resistivity_times_mean_free_path_1e-16_ohm_m2": 102, "lowest_plasma_frequency_eV": 0.06, "highest_plasma_frequency_eV": 0.84, "resistivity_times_mean_free_path_along_best_axis_1e-16_ohm_m2": 68.8, "resistivity_times_mean_free_path_along_worst_axis_1e-16_ohm_m2": null, "spin_polarisation_of_current_percent": 100}, "ground_state": {"method": "r²SCAN+U+rVV10", "program": "dft", "energy_above_hull_meV_per_atom": 13, "magnetic_order": "ferromagnetic", "kind_of_order_is_decided_in_this_method": false}, "notes_on_the_results": {"notes": ["The plasma frequency is 0.84 eV in the ab plane and 0.06 along c, with a root mean square of 0.68.", "The resistivity times λ is 68.8 × 10⁻¹⁶ Ω m² in the ab plane and 4300 along c, with a harmonic mean of 102. A product of over 999 isn't given as a value, since it is only rough, and the k-mesh's noise can make it far too low.", "The mean plasma frequency is 0.68 eV for the majority spin and 0.00 eV for the minority spin, which add in squares. In these sums the two spins have 0.65 and 0.00 states per eV and atom. With one relaxation time, the current's spin polarisation is 100%, in favour of the majority spin.", "A plasma frequency under 0.2 eV may be mostly the k-mesh's noise.", "The remaining notes are on the crystal's structure and ground state.", "The magnetic order is undecided, since the lowest states are too close to rank with confidence.", "The ground state's Fermi level lies about 0.2 eV above a gap of about 0.6 eV, with 2 electrons between them for every 22 atoms.", "The crystal comes out as a metal with its U, which suits insulators: a U favours moments, and an order of charges or orbitals that would open a gap can be missed."]}, "run_times": {"this_property": ["r²SCAN+U+rVV10 single point with band energies, 10 runs (22 atoms, 200 k-points, spin-polarised): from 29 s (bands at 48 k-points) to 3.0 min (bands at 320 k-points) on 16 vCPUs, summing to 18 min.", "BoltzTraP2, band interpolation and Boltzmann transport, 5 runs (22 atoms, 6 bands): from 3 s (28 irreducible k-points) to 5 s (728 irreducible k-points) on 4 vCPUs (Intel Xeon), summing to 18 s.", "Together these used 4.8 vCPU-hours."]}}